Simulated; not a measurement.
{"step": "MoF6* + SiH3* → MoF5* + SiH3F*", "face": "tetragonal MoSi₂(110)", "about": "Part of a network of reactions for the thermal atomic layer deposition of MoSi2 on itself. The slab was cut from the crystal at rev-vdW-DF2's lattice (a = 3.215, c = 7.867 Å), and is 6.8 Å thick, with its lowest 50% of atoms held and Mo and Si outermost. In rev-vdW-DF2 its surface energy is 8% above that of the lowest face that was tried, (112), at chemical potentials midway between those of the film's equilibria with its two neighbouring solids. In rev-vdW-DF2's tests of this slab with Cl, CO and an adatom, a finer k-mesh than the energies' moved an energy of adsorption by up to 0.005 eV (0.2%), a wider cell (where the site was the same) by 0.007 eV (0.3%), and more held layers by 0.04 eV (2.1%), where the percentages are of those energies' mean size. The film is taken to be this form of the crystal, though it may grow in another, or be amorphous.", "method": "Plane-wave PAW DFT in our DFT code. rev-vdW-DF2 made the structures and vibrations, from starts that learned potentials proposed, and r²SCAN+rVV10, optB88-vdW and RPBE are single points on those structures. optB88-vdW is close kin to rev-vdW-DF2, so their agreement shows little, and RPBE has no dispersion, so it binds large fragments too weakly. A star marks what is adsorbed. Each fragment is alone in its cell on a clean face, where a film that grows is crowded and rough. Energies are electronic, with no zero-point energy unless they say so. The slab is Mo28Si56, with its lowest 42 atoms held, in a cell of 1.25 nm² by 25 Å, with a dipole correction. Its k-mesh is 2×2 shifted for structures and 3×3 for energies, which are extrapolated from a Gaussian smearing of 0.2 eV. Each energy had a search for lower electronic states. rev-vdW-DF2's also tested for a magnet, and the other methods have spin only where it found one. Wavenumbers are with the slab held still, so by the reduced mass the stretch of a bond to one of its atoms is too low, by up to about half where that atom is much the lighter. Reactants and products are each at their lowest found, and apart, from runs that aren't among those timed here. For a metal complex that any cycle doses, a whole silane, H2, O2, O3 and N2O, that is only among the forms in which it lands from the gas. Atoms count as bonded within 1.22 times the sum of their covalent radii plus 0.1 Å, and hollows of different stacking aren't told apart.", "search": "The learned potential PET-MAD began 18 scans and 40 guesses with the bonds half made, and refined the lowest. Another learned potential climbed from 32 copies of the lowest tops. DFT tried 1 of the lowest paths, and a lower one may exist. Moves between sites and conformers are taken to be faster than the step. One calculator jumped between all these structures, which is the likely cause of any warning on its trajectory's energy.", "known_errors": ["Against 15 barriers of small molecules on Ru, Rh, Ir and NiAl, derived from measurements (three are those of functionals that match molecular beams, one of them RPBE), the mean absolute error was 0.41 eV (46% of the mean size) in rev-vdW-DF2, 0.50 (55%) in r²SCAN+rVV10, 0.35 (39%) in optB88-vdW and 0.16 (18%) in RPBE. On average rev-vdW-DF2 put the 7 from the gas 0.56 eV (77%) too low, the 5 splittings on the surface 0.29 eV (31%) too low and the 3 recombinations 0.28 eV (22%) too high. In rev-vdW-DF2, 29 differences between them of over 0.2 eV (0.87 on average) were 58% off, and 86% had the right sign. So rev-vdW-DF2 missed our pass mark (0.2 eV and 25%, with differences under 50% off and 85% right in sign). RPBE met it. Trends between faces are barely tested. No measured case had a halogen, a precursor or a large ligand, or was on Mo or a silicide.", "In all 26 whole reactions that were checked against tabulated enthalpies (of metal halides, carbonyls and RuO₄), all four methods put the way from the gaseous precursor to the film too far uphill, by a mean 1.6 to 1.9 eV a molecule (47% to 57% of the mean size). Their spread doesn't show this error, and how it's shared among the steps is unknown.", "A random 162 steps were searched again on PET-MAD alone, about three times as hard and from another seed. In rev-vdW-DF2 its top was over 0.1 eV lower (about 14% of a typical barrier) in 24, and that much higher in 11. Only 10 of the lower ones were converged saddles that lead to the products, and those were at most 0.5 eV lower.", "As a test of the program alone, VASP made r²SCAN+rVV10 single points on the same structures for 1099 steps of smaller fragments without spin. Its barriers differed from our DFT code's by a mean 0.004 eV (0.6% of their mean size), and by at most 0.03."], "outcome": "On the lowest proposed path DFT couldn't converge this step's saddle, so the barrier is only an estimate, which may be too high or too low. The top is no stationary point: DFT relaxed it with its reacting coordinates held where PET-MAD's path was highest, and with springs on any other bond within the adsorbate that was about to part. An earlier saddle, 0.02 eV lower in rev-vdW-DF2, changes how the reactants are bound, and this top is from a further search that began beyond it. ", "reaction_energy_eV": {"rev-vdW-DF2": -2.18, "r²SCAN+rVV10": -2.06, "optB88-vdW": -1.96, "RPBE": -1.66, "range": "0.52 eV, 26% of their mean size (0.22 eV without RPBE)", "signs": "agree"}, "in_rev-vdW-DF2": {"apart": {"MoF6*": "F to 1 Mo; F to 1 Si (×2)", "SiH3*": "Si to 1 Mo and 1 Si; H to 1 Mo", "MoF5*": "Mo to 2 Mo and 2 Si; F to 1 Mo (×2)", "SiH3F*": "Si to 2 Mo and 2 Si; H to 1 Mo (×2)"}, "at_the_top": {"bonds_to_the_slab_Å": {"Mo1–Si(s)": [2.5], "Mo1–Mo(s)": [3.1], "F2–Mo(s)": [2.07], "F5–Mo(s)": [2.01], "F7–Mo(s)": [2.08], "Si8–Si(s)": [2.48, 2.59], "Si8–Mo(s)": [2.59], "H11–Mo(s)": [1.89]}, "own_bonds_Å": {"Mo1–F2": 2.12, "Mo1–F3": 1.85, "Mo1–F4": 1.86, "Mo1–F6": 1.87, "Mo1–F7": 2.43, "Si8–H9": 1.5, "Si8–H10": 1.5, "Si8–H11": 1.66}, "bader_charge_e": -1.67, "bader_charges_e": {"Mo1": 2.08, "F2": -0.67, "F3": -0.54, "F4": -0.55, "F5": -0.68, "F6": -0.57, "F7": -0.69, "Si8": 1.7}, "work_function_eV": {"clean": 4.45, "with_it": 5.6}, "d_band_centre_of_the_bonded_atoms_when_clean_eV": -0.11, "largest_move_of_a_slab_atom_Å": 0.14, "wavenumbers_cm-1": "105i 51i 26 63 71 82 89 122 139 154 196 213 230 243 253 279 302 345 363 411 437 444 460 582 598 624 641 648 911 1244 1383 2094 2115"}}, "notes": ["MoF6* is taken as it lands from the gas, with no full bond from its Mo to the slab. A form with one may be much lower, and may be the one in which it lands on another face."], "run_times": ["a search for a fragment's poses with the learned potential PET-MAD (91 atoms): 548 s on 16 vCPUs (AMD EPYC).", "a search for a step's saddles with the learned potential PET-MAD, 2 runs (95 atoms): 2,274 to 2,864 s each on 16 vCPUs (Intel Xeon).", "rev-vdW-DF2 search for a saddle and its ends in our DFT code, with the learned potential PET-MAD choosing the steps, 2 runs (95 atoms): 2,365 to 9,750 s each on 16 vCPUs (AMD EPYC, Intel Xeon).", "rev-vdW-DF2 relaxation of a slab in our DFT code (84 atoms): 23 s on 16 vCPUs (AMD EPYC).", "rev-vdW-DF2 single point on a slab in our DFT code, with a search for lower electronic states, 3 runs (84 to 95 atoms): 23 to 387 s each on 16 vCPUs (AMD EPYC, Intel Xeon).", "r²SCAN+rVV10 single point on a slab in our DFT code, with a search for lower electronic states, 2 runs (84 to 95 atoms): 89 to 141 s each on 16 vCPUs (AMD EPYC).", "optB88-vdW single point on a slab in our DFT code, with a search for lower electronic states, 2 runs (84 to 95 atoms): 34 to 71 s each on 16 vCPUs (AMD EPYC).", "RPBE single point on a slab in our DFT code, with a search for lower electronic states, 2 runs (84 to 95 atoms): 37 to 59 s each on 16 vCPUs (AMD EPYC, Intel Xeon).", "searches for saddles and their ends with a learned potential, and not DFT (95 atoms): 21 s on one shared H100.", "rev-vdW-DF2 force constants of an adsorbate by finite differences in our DFT code, 2 runs (95 atoms): 644 to 2,235 s each on 16 vCPUs (AMD EPYC, Intel Xeon)."]}